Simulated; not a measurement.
{"property": "charge levels of a point defect", "host": "In₀.₅Ga₀.₅As, with In and Ga in alternate (001) planes (the real alloy is mostly random)", "formula": "InGaAs2", "space_group": "P-4m2", "defect": "S on a site of As", "symbol": "S_As", "method": "The defects' values and the gaps are calculated by DFT, and not measured. The main ones are the hybrid HSE06's, with r²SCAN's beside them where those were obtained. The program is the DFT code, a plane-wave PAW code, at 420 eV, with one mean-value k-point in each supercell. In every functional the cell is held at r²SCAN's lattice, and the host's sites and the distances between them are r²SCAN's. At each charge r²SCAN relaxed many starts in the small cell (sites, bonds made or broken, spins and random moves), and the best of those in the main cell. HSE06 then relaxed the best few at the charges that might be stable, with further starts where a carrier might settle on one atom. In the main cell the lowest states' energies add r²SCAN's change from that k-point to a 2×2×2 mesh. Charged cells have Kumagai and Oba's correction (Phys. Rev. B 89, 195205), by our own code, with the static permittivity. Band edges are the perfect crystal's in the same functional, a hybrid's from a coarse mesh plus r²SCAN's change to a fine one, and they aren't shifted to the measured gap. As a check of the size, r²SCAN's lowest structures were relaxed again in the large cell. There is no spin–orbit coupling, dispersion term or vibrational energy. Each run's spin is collinear and fixed. Open shells with no net spin were tried only on dangling bonds in a covalent crystal, or where some moments had turned over by themselves. Holes on separate anions were mostly tried only with parallel spins, so their net spin is undecided.", "known_error": "Against 60 measured levels of pairs, most of them in Si and none a deep one in an oxide, this method's HSE06 missed by 0.09 eV on average and by at most 0.42, so close levels or spins may be in the wrong order, and 14 of the 60 came out metastable or at or beyond a band's edge. Against 18 measured binding energies HSE06 missed by 0.21 eV on average and by at most 0.74, nearly always binding too strongly. Other functionals' values weren't checked against measurements. Levels in wide-gap oxides and nitrides are probably less sure, since they move with the share of exact exchange. The large cell moved about 95% of r²SCAN's levels and bindings by 0.09 eV or less, though it tends to move a layered host's further. Searching 61 defects again, with three times the random moves, found a lower state in HSE06 for 5 of them, by 0.2 to 0.5 eV, and at 7 of 183 stable charges.", "definitions": "Each charge has the lowest sites, shape and spin that were found for it, so a level may join states on unlike sites. Levels are thermodynamic. Stable charges, structures and unlabelled values are HSE06's. A level at or just beyond an edge is of a localised state, and may lie inside the real gap, above all where HSE06's is too narrow. Another functional's values are for the same charges, from its own valence band, and may lie outside its own gap. They're left out where no such state was obtained in it, or its lowest isn't counted. A state isn't counted if a carrier has over 30% of its weight spread on the far half of the atoms, so shallow, hydrogen-like levels are missing, and such a donor or acceptor shows as charged across the gap. Nor is one in which the host breaks down at an extreme charge, by joining its anions with more holes than the parts bring or by further atoms leaving their sites, though most that have a milder charge's shape do count, as do most pairs with v_O at +2. Such states weren't searched in full. A state's energy is its cell's less the perfect cell's, with its electrons exchanged at the valence band's top and no reservoir for its atoms. Its nearest atoms are in Å from its middle. An atom's moment is the spin in its share of the cell, which can be a neighbour's dangling bond's. A small v is a vacancy.", "notes_with_values_in_HSE06_unless_they_name_another_method": [], "band_gap_eV": {"HSE06": 0.63, "r2SCAN": 0.29}, "stable_charges_in_HSE06": [1], "charge_transition_levels": [], "states": [{"method": "HSE06, with r²SCAN's change to the finer mesh in its energy", "charge": 1, "stable_for_fermi_levels_eV": [0.0, 0.63], "net_spin_μB": 0, "structure": "One S lies on a 4-fold site of As, with 2 Ga at 2.52 to 2.53 Å and 2 In at 2.64 to 2.65 Å.", "energy_eV": {"HSE06": 3953.814}, "of_which_Kumagai_Oba_correction_eV": 0.066, "nearest_atoms": ["S 0.00 0.00 0.00", "Ga 2.11 0.00 1.38", "Ga -2.11 0.00 1.39", "In 0.00 -2.09 -1.62", "In 0.00 2.10 -1.62"]}], "search": {"charges_tried": [-1, 0, 1, 2, 3], "r2SCAN_relaxations_in_the_small_cell": 287, "r2SCAN_relaxations_in_the_main_cell": 11, "HSE06_relaxations": 1}, "host_crystal": {"lattice": "relaxed in r²SCAN", "primitive_cell_Å": ["4.1527 0.0000 0.0000", "0.0000 4.1527 0.0000", "0.0000 0.0000 5.9236"], "atoms_Å": ["In 0.0000 0.0000 0.0000", "Ga 2.0764 2.0764 2.9618", "As 0.0000 2.0764 1.5987", "As 2.0764 0.0000 4.3249"], "static_permittivity_in_r2SCAN_xx_yy_zz": [13.7, 13.7, 13.3], "supercells": {"small": {"atoms": 64, "nearest_image_Å": 11.7}, "main": {"atoms": 216, "nearest_image_Å": 17.6, "matrix": [[3, -3, 0], [3, 3, 0], [0, 0, 3]], "k_point": [0.23, -0.23, -0.25]}, "large": {"atoms": 408, "nearest_image_Å": 24.2}}}, "run_times": ["search of many r²SCAN relaxations, four at a time, in the small cell, 5 runs (64 atoms): 1,247 to 2,970 s each on 16 vCPUs (AMD EPYC).", "r²SCAN relaxation, in the main cell, 12 runs: 7 to 17 s each on one H100.", "HSE06 band edges, in the primitive cell (4 atoms): 13 s on 32 vCPUs (AMD EPYC).", "r²SCAN band edges, in the primitive cell, 2 runs (4 atoms): 5 to 14 s each on 32 vCPUs (AMD EPYC).", "HSE06 relaxation, in the main cell, 2 runs: 20 s each on one H100.", "r²SCAN single point, in the main cell on 2×2×2 k-points, 6 runs: 12 to 13 s each on one H100.", "r²SCAN single point, in the main cell: 6 s on one H100.", "r²SCAN relaxation, in the large cell, 2 runs: 15 to 17 s each on one H100."]}